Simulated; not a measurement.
{"material": "amorphous Pr₀.₈B₀.₂O₁.₅ on monolayer WS₂", "family": "amorphous insulators on monolayer channels", "design": {"channel": "WS2", "host": "Pr", "guest": "B", "share": 0.2, "nitrogen": 0}, "what": "one periodic stack of amorphous Pr₀.₈B₀.₂O₁.₅ and monolayer WS₂, with two interfaces", "formula": "Pr35W12B9H8O70S24", "method": "A stack is periodic, with one perfect trigonal prismatic sheet of 12 formula units between the two faces of a film of the insulator. The film was melted and quenched alone by the learned potential PET-MAD, with every mass set to 25 u, and four hydrogens on each face, which extra anions balance (two H₂O in an oxide). Restraints kept it within 21 Å, the anions apart, and each hydrogen on an anion near its face. That potential, with D3's dispersion, laid the sheet on the film and set the stack's height. Then r²SCAN+rVV10 relaxed its atoms for up to about eight steps at Γ, and r²SCAN at one other k-point lined up the sheet and the film's middle by the potentials at their atoms. The insulator's edges are medians over 6 cells of the glass alone, which PET-MAD quenched and r²SCAN relaxed. They are from PBE0 with 1/ε∞ of exact exchange, in one snapshot of PET-MAD's zero-point and 300 K vibrations. The sheet is cut from the 2H crystal, as r²SCAN+rVV10 relaxes that. Its edges are the free sheet's in HSE06, each moved as spin–orbit coupling moves r²SCAN's. The code is our DFT code, but for the crystal, the spin–orbit shifts and the glass's ε∞, which are VASP's.", "check_against_measurements": {"summary": "This method failed its check, against 20 barriers for holes by photoemission on MoS₂ and WS₂ of one or more layers. A change of insulator was 1.31 eV off (root mean square), where 0.5 was allowed and predicting no change gives 1.28. The values were 1.0 eV off, and the worst, one each of TiO₂ and ZnO, 2.5 eV. Three changes of channel on silica were 0.95 eV off, against 0.57. Six conduction edges by internal photoemission were from 0.4 eV too low to 1.4 eV too high. These figures are from before hydrogen was tethered to the anions in the melt. The channel's gap, which the barrier for electrons subtracts, is unchecked, as are the density, the permittivity and the bonds.", "properties": {}}, "known_limit": "Where our DFT code holds a lanthanide's 4f shell in the core, it uses pslibrary's PAW files with an added f projector. That projector was set by agreement with VASP, so a repeat in VASP isn't wholly independent.", "caveats": ["The barriers rest on the dipoles of the film's faces, which the potential and the assumed amount of hydrogen set, and the standard errors leave that out. The potential feels no long-range field, and nothing keeps a film unpolarised. So a stack's barriers are for the film's middle, between faces whose own can differ by 2 eV. An insulator that is grown on a sheet may meet it quite differently, and its screening of the sheet's gap isn't included.", "A stack has a gap if r²SCAN gives it over 0.3 eV at its one k-point. The others are averaged in, and the mean is unsound if they are the majority.", "The learned potential treated Pr as La. DFT has Pr with its 4f shell in the core, so the edges leave out any 4f levels.", "By our own rule, a cell is partly crystallised if its cations' strongest Bragg peak is over half a perfect crystal's. Glassy ones have 0.15 to 0.4 of it, and some lie between.", "The hybrid's gaps of these glasses can miss those of real films by about 2 eV either way. Silica's is 9.9 eV against a measured 8.9 (Afanas'ev and Stesmans, 2000).", "The quick quench leaves defects in some films, such as molecules of water, or silicon with under four anions."], "this_stack": {"electron_barrier_ev": 3.306, "hole_barrier_ev": 0.071, "r2scan_gap_at_one_k_point_ev": 1.137}, "mean_of_all_stacks": {"electron_barrier_ev": 3.317, "hole_barrier_ev": 0.06, "percent_with_a_gap": 100.0}, "partly_crystallised": false, "strongest_bragg_peak_of_the_cations": 0.194, "closest_pair_across_without_hydrogen": {"atoms": "S–O", "angstrom": 3.11}, "hydrogens_on_no_anion": 0, "oxygens_with_two_or_more_hydrogens": 0, "quench_ps": 14.7, "structure_from_learned_potential": {"lattice_angstrom": [[10.97, 0.0, 0.0], [-5.485, 9.5, 0.0], [0.0, 0.0, 25.378]], "sites_fractional": [["W", 0.1614, 0.6663, 0.0587], ["S", 0.8313, 0.3326, 0.9966], ["S", 0.8269, 0.3319, 0.1186], ["W", 0.3273, 0.9978, 0.0566], ["S", 0.9962, 0.6645, 0.9956], ["S", 0.9932, 0.6659, 0.1191], ["W", 0.1636, 0.1656, 0.0574], ["S", 0.8284, 0.8321, 0.9947], ["S", 0.8279, 0.832, 0.1179], ["W", 0.3294, 0.4988, 0.0586], ["S", 0.9979, 0.1688, 0.997], ["S", 0.9953, 0.1639, 0.1189], ["W", 0.4939, 0.8317, 0.0569], ["S", 0.1628, 0.5003, 0.999], ["S", 0.1621, 0.4995, 0.1205], ["W", 0.495, 0.3321, 0.0568], ["S", 0.162, 0.9993, 0.9949], ["S", 0.1616, 0.9977, 0.1184], ["W", 0.6615, 0.6661, 0.0562], ["S", 0.329, 0.3338, 0.9957], ["S", 0.33, 0.3313, 0.1194], ["W", 0.8286, 0.9987, 0.0568], ["S", 0.4926, 0.6649, 0.9958], ["S", 0.4972, 0.6674, 0.1189], ["W", 0.6616, 0.1651, 0.0567], ["S", 0.326, 0.8296, 0.9959], ["S", 0.33, 0.8343, 0.1189], ["W", 0.8286, 0.4993, 0.057], ["S", 0.4949, 0.1649, 0.9952], ["S", 0.4941, 0.1639, 0.1178], ["W", 0.9951, 0.8321, 0.0566], ["S", 0.6618, 0.4985, 0.995], ["S", 0.6615, 0.5003, 0.1178], ["W", 0.9958, 0.3324, 0.0589], ["S", 0.6609, 0.9984, 0.9951], ["S", 0.6608, 0.9983, 0.1179], ["O", 0.6515, 0.5579, 0.5872], ["O", 0.6847, 0.0237, 0.3166], ["Pr", 0.947, 0.2727, 0.7236], ["O", 0.6341, 0.3139, 0.5233], ["O", 0.3184, 0.2834, 0.3905], ["O", 0.7007, 0.3145, 0.8826], ["Pr", 0.6764, 0.467, 0.2964], ["O", 0.1736, 0.4523, 0.6936], ["O", 0.3284, 0.0913, 0.2385], ["Pr", 0.7524, 0.0711, 0.6133], ["O", 0.0685, 0.3336, 0.5067], ["O", 0.7102, 0.8531, 0.6417], ["Pr", 0.3922, 0.6656, 0.8615], ["O", 0.5575, 0.3811, 0.7648], ["O", 0.1787, 0.1643, 0.5634], ["Pr", 0.6474, 0.0671, 0.8556], ["O", 0.2062, 0.7151, 0.2311], ["O", 0.3401, 0.8897, 0.4363], ["O", 0.6673, 0.417, 0.6549], ["O", 0.0961, 0.9162, 0.5786], ["Pr", 0.7603, 0.5908, 0.7355], ["Pr", 0.1218, 0.2117, 0.8478], ["O", 0.1164, 0.9839, 0.4317], ["O", 0.9946, 0.2629, 0.3408], ["B", 0.2086, 0.07, 0.2677], ["O", 0.3071, 0.0626, 0.5334], ["Pr", 0.4362, 0.632, 0.4833], ["O", 0.0856, 0.6182, 0.5505], ["O", 0.8399, 0.4267, 0.4355], ["Pr", 0.4835, 0.658, 0.6239], ["B", 0.344, 0.8115, 0.3941], ["O", 0.7599, 0.0132, 0.4301], ["B", 0.3362, 0.7635, 0.236], ["O", 0.3666, 0.1537, 0.6695], ["Pr", 0.5628, 0.7607, 0.3358], ["Pr", 0.8434, 0.8255, 0.4235], ["O", 0.7585, 0.1202, 0.512], ["B", 0.8044, 0.0444, 0.4819], ["Pr", 0.2736, 0.382, 0.321], ["Pr", 0.4661, 0.3041, 0.5876], ["Pr", 0.5135, 0.0539, 0.5078], ["O", 0.3656, 0.4126, 0.6318], ["O", 0.3804, 0.7105, 0.4008], ["O", 0.7103, 0.0994, 0.702], ["Pr", 0.8885, 0.3903, 0.5289], ["O", 0.8833, 0.6426, 0.2538], ["Pr", 0.0768, 0.6932, 0.3115], ["O", 0.1416, 0.5036, 0.3157], ["O", 0.3296, 0.1768, 0.8751], ["O", 0.0331, 0.6543, 0.4071], ["Pr", 0.5954, 0.4198, 0.4512], ["O", 0.3979, 0.7947, 0.6755], ["Pr", 0.3504, 0.3911, 0.7281], ["O", 0.9268, 0.4895, 0.7463], ["O", 0.5381, 0.6174, 0.7148], ["O", 0.4189, 0.8926, 0.8796], ["O", 0.8684, 0.0447, 0.8864], ["Pr", 0.3283, 0.0706, 0.3772], ["O", 0.1449, 0.9564, 0.2993], ["O", 0.8754, 0.7085, 0.4933], ["B", 0.8936, 0.5507, 0.4075], ["O", 0.5342, 0.1809, 0.4283], ["O", 0.5369, 0.081, 0.6016], ["O", 0.0691, 0.9737, 0.8196], ["O", 0.1157, 0.2093, 0.7597], ["Pr", 0.5865, 0.0937, 0.2499], ["O", 0.3444, 0.4296, 0.8209], ["O", 0.4673, 0.8169, 0.2439], ["O", 0.5844, 0.6341, 0.8819], ["O", 0.8778, 0.2495, 0.8119], ["O", 0.3185, 0.808, 0.5465], ["O", 0.8928, 0.0008, 0.5019], ["Pr", 0.938, 0.4734, 0.8377], ["O", 0.5731, 0.2192, 0.3212], ["Pr", 0.165, 0.2166, 0.4712], ["O", 0.8509, 0.657, 0.6436], ["O", 0.8941, 0.4108, 0.3233], ["O", 0.175, 0.8719, 0.7187], ["Pr", 0.3145, 0.9322, 0.6342], ["O", 0.8176, 0.1346, 0.2256], ["Pr", 0.7367, 0.202, 0.3807], ["O", 0.2069, 0.6832, 0.8073], ["Pr", 0.5448, 0.4206, 0.8557], ["O", 0.6169, 0.8556, 0.8201], ["O", 0.7979, 0.5733, 0.3791], ["O", 0.1298, 0.4429, 0.8813], ["B", 0.2264, 0.6664, 0.5565], ["O", 0.8199, 0.8302, 0.7542], ["O", 0.1734, 0.174, 0.2675], ["B", 0.0088, 0.3931, 0.3256], ["O", 0.3213, 0.848, 0.3446], ["Pr", 0.1645, 0.6513, 0.7202], ["Pr", 0.0427, 0.9893, 0.7209], ["O", 0.4963, 0.0682, 0.7886], ["Pr", 0.2741, 0.9345, 0.823], ["O", 0.6, 0.7707, 0.5388], ["O", 0.279, 0.58, 0.5678], ["O", 0.9054, 0.3128, 0.611], ["O", 0.4077, 0.4019, 0.4995], ["Pr", 0.9103, 0.0493, 0.2905], ["Pr", 0.1208, 0.8063, 0.4885], ["O", 0.7975, 0.8436, 0.3323], ["Pr", 0.5706, 0.2075, 0.7148], ["O", 0.601, 0.6542, 0.421], ["Pr", 0.1298, 0.3324, 0.6045], ["O", 0.9822, 0.1249, 0.6594], ["B", 0.728, 0.5422, 0.6274], ["O", 0.5012, 0.5347, 0.3013], ["Pr", 0.805, 0.8123, 0.8481], ["B", 0.1885, 0.0466, 0.5598], ["Pr", 0.6193, 0.8573, 0.73], ["O", 0.641, 0.3245, 0.222], ["Pr", 0.8285, 0.8021, 0.5709], ["O", 0.8007, 0.5951, 0.8277], ["H", 0.3641, 0.1751, 0.2171], ["H", 0.6837, 0.3684, 0.189], ["H", 0.9055, 0.6547, 0.2167], ["H", 0.8685, 0.1801, 0.194], ["H", 0.7127, 0.3231, 0.9203], ["H", 0.8766, 0.0475, 0.9242], ["H", 0.3226, 0.1443, 0.9108], ["H", 0.1154, 0.4367, 0.919]]}, "structure_after_r2scan": {"lattice_angstrom": [[10.97, 0.0, 0.0], [-5.485, 9.5, 0.0], [0.0, 0.0, 25.378]], "sites_fractional": [["W", 0.1672, 0.7182, 0.0564], ["S", 0.8356, 0.386, 0.9948], ["S", 0.833, 0.3831, 0.1175], ["W", 0.3325, 0.0499, 0.055], ["S", 0.9998, 0.7171, 0.9943], ["S", 0.0002, 0.7178, 0.1182], ["W", 0.1672, 0.2174, 0.0559], ["S", 0.8325, 0.8815, 0.9942], ["S", 0.832, 0.8831, 0.1177], ["W", 0.3336, 0.5506, 0.0557], ["S", 0.0006, 0.2178, 0.9944], ["S", 0.9998, 0.2163, 0.1178], ["W", 0.4984, 0.8832, 0.0546], ["S", 0.1674, 0.5523, 0.9945], ["S", 0.1678, 0.5511, 0.1181], ["W", 0.5, 0.3843, 0.0554], ["S", 0.1646, 0.0498, 0.9937], ["S", 0.1673, 0.0507, 0.1177], ["W", 0.6654, 0.7157, 0.0554], ["S", 0.3333, 0.3841, 0.9934], ["S", 0.3338, 0.3842, 0.1177], ["W", 0.8325, 0.0497, 0.0556], ["S", 0.4992, 0.7162, 0.993], ["S", 0.4997, 0.7178, 0.1171], ["W", 0.6658, 0.217, 0.0552], ["S", 0.3314, 0.8829, 0.993], ["S", 0.3347, 0.8855, 0.1174], ["W", 0.8329, 0.551, 0.0564], ["S", 0.4998, 0.2176, 0.9933], ["S", 0.4984, 0.2161, 0.1168], ["W", 0.9998, 0.8837, 0.0562], ["S", 0.6672, 0.55, 0.9935], ["S", 0.6654, 0.5502, 0.118], ["W", 0.0013, 0.3844, 0.0564], ["S", 0.6662, 0.0503, 0.9929], ["S", 0.6641, 0.0493, 0.1165], ["O", 0.6438, 0.5357, 0.5818], ["O", 0.6818, 0.0097, 0.3349], ["Pr", 0.941, 0.2399, 0.717], ["O", 0.6459, 0.3037, 0.5325], ["O", 0.2701, 0.2552, 0.3809], ["O", 0.6889, 0.2837, 0.879], ["Pr", 0.6813, 0.446, 0.3023], ["O", 0.169, 0.4225, 0.6898], ["O", 0.3318, 0.0924, 0.2545], ["Pr", 0.749, 0.0415, 0.607], ["O", 0.0565, 0.3167, 0.5101], ["O", 0.7058, 0.8271, 0.6419], ["Pr", 0.387, 0.6348, 0.8544], ["O", 0.5528, 0.3512, 0.7617], ["O", 0.1859, 0.1521, 0.557], ["Pr", 0.6331, 0.0381, 0.8467], ["O", 0.2227, 0.7315, 0.2332], ["O", 0.3486, 0.8992, 0.4368], ["O", 0.6544, 0.3967, 0.6523], ["O", 0.0859, 0.9, 0.5757], ["Pr", 0.7457, 0.5664, 0.7308], ["Pr", 0.1272, 0.1868, 0.8438], ["O", 0.1242, 0.9831, 0.4438], ["O", 0.9985, 0.276, 0.3415], ["B", 0.1974, 0.0646, 0.2741], ["O", 0.3107, 0.0363, 0.5417], ["Pr", 0.4338, 0.6326, 0.4836], ["O", 0.0862, 0.6119, 0.5588], ["O", 0.868, 0.4401, 0.4424], ["Pr", 0.476, 0.632, 0.6226], ["B", 0.3587, 0.8278, 0.393], ["O", 0.8594, 0.0596, 0.4271], ["B", 0.3415, 0.7491, 0.2451], ["O", 0.3609, 0.1296, 0.6686], ["Pr", 0.5762, 0.737, 0.3435], ["Pr", 0.8668, 0.8303, 0.4275], ["O", 0.7578, 0.1211, 0.4983], ["B", 0.8334, 0.0573, 0.4808], ["Pr", 0.2652, 0.3771, 0.3134], ["Pr", 0.4573, 0.2765, 0.5889], ["Pr", 0.5184, 0.0514, 0.5091], ["O", 0.3606, 0.3891, 0.6303], ["O", 0.393, 0.7252, 0.3996], ["O", 0.7075, 0.0698, 0.6953], ["Pr", 0.8928, 0.3834, 0.5365], ["O", 0.8843, 0.6226, 0.2569], ["Pr", 0.0823, 0.7049, 0.3133], ["O", 0.1436, 0.5137, 0.3139], ["O", 0.3316, 0.1825, 0.8795], ["O", 0.0268, 0.6738, 0.4056], ["Pr", 0.6356, 0.4544, 0.4696], ["O", 0.3857, 0.763, 0.6709], ["Pr", 0.3469, 0.36, 0.724], ["O", 0.9113, 0.4578, 0.7375], ["O", 0.5337, 0.5917, 0.7128], ["O", 0.4013, 0.8597, 0.8755], ["O", 0.8733, 0.0283, 0.8806], ["Pr", 0.3453, 0.0865, 0.3837], ["O", 0.1272, 0.9507, 0.3049], ["O", 0.8659, 0.6812, 0.4947], ["B", 0.8951, 0.5536, 0.411], ["O", 0.546, 0.1986, 0.4364], ["O", 0.5385, 0.0606, 0.6035], ["O", 0.0742, 0.9466, 0.819], ["O", 0.1101, 0.1807, 0.7559], ["Pr", 0.5692, 0.0583, 0.2706], ["O", 0.3414, 0.4075, 0.8179], ["O", 0.4667, 0.7825, 0.2566], ["O", 0.5792, 0.6115, 0.8845], ["O", 0.8468, 0.2162, 0.8025], ["O", 0.3197, 0.7829, 0.5386], ["O", 0.8743, 0.986, 0.5142], ["Pr", 0.9259, 0.443, 0.8272], ["O", 0.5768, 0.2101, 0.3328], ["Pr", 0.1663, 0.2175, 0.4677], ["O", 0.8417, 0.6323, 0.6402], ["O", 0.8975, 0.4229, 0.3311], ["O", 0.1685, 0.8431, 0.7138], ["Pr", 0.31, 0.9089, 0.6311], ["O", 0.7904, 0.0866, 0.2348], ["Pr", 0.7538, 0.2139, 0.394], ["O", 0.1889, 0.6445, 0.7991], ["Pr", 0.5444, 0.4005, 0.8509], ["O", 0.6082, 0.824, 0.8171], ["O", 0.7803, 0.5517, 0.3864], ["O", 0.1165, 0.414, 0.878], ["B", 0.2249, 0.647, 0.5562], ["O", 0.8163, 0.8088, 0.7514], ["O", 0.1573, 0.1631, 0.2647], ["B", 0.0125, 0.4056, 0.328], ["O", 0.3334, 0.8692, 0.3441], ["Pr", 0.147, 0.6142, 0.711], ["Pr", 0.0366, 0.9627, 0.717], ["O", 0.4874, 0.023, 0.7782], ["Pr", 0.259, 0.8872, 0.8101], ["O", 0.594, 0.7604, 0.5424], ["O", 0.2724, 0.5563, 0.5666], ["O", 0.9031, 0.286, 0.615], ["O", 0.4053, 0.4013, 0.4926], ["Pr", 0.9091, 0.0498, 0.3059], ["Pr", 0.1272, 0.7966, 0.4908], ["O", 0.8133, 0.833, 0.3387], ["Pr", 0.5747, 0.1838, 0.7085], ["O", 0.6181, 0.6719, 0.4273], ["Pr", 0.1275, 0.3058, 0.602], ["O", 0.9804, 0.0912, 0.6532], ["B", 0.7174, 0.5197, 0.6235], ["O", 0.5056, 0.5133, 0.3058], ["Pr", 0.802, 0.7915, 0.8423], ["B", 0.1865, 0.0296, 0.5584], ["Pr", 0.6092, 0.8349, 0.7258], ["O", 0.6456, 0.286, 0.2297], ["Pr", 0.8242, 0.7835, 0.572], ["O", 0.7947, 0.5711, 0.824], ["H", 0.3745, 0.174, 0.2317], ["H", 0.7129, 0.325, 0.2014], ["H", 0.8939, 0.6617, 0.222], ["H", 0.842, 0.1491, 0.206], ["H", 0.7095, 0.2963, 0.9161], ["H", 0.8704, 0.036, 0.9183], ["H", 0.3276, 0.1126, 0.9034], ["H", 0.0863, 0.3968, 0.9142]]}, "definitions": "The barrier for holes is the channel's valence edge less the insulator's, and that for electrons is the insulator's conduction edge less the channel's. By our own rule, the glass's valence edge passes over one filled level for every 20 anions, which in oxides usually puts it 0.2 to 0.7 eV under the highest, and with nitrogen can put it further. Its conduction edge passes over up to as many empty levels that are spread over fewer than ten atoms.", "run_times": ["r²SCAN and HSE06 on the channel in our DFT code, 2 runs (3 to 12 atoms): 22 to 28 s each on 16 vCPUs (AMD EPYC, Intel Xeon).", "melt, quench and vibrations of the glass with PET-MAD, 6 runs (100 atoms): 1,497 to 2,666 s each on 4 vCPUs (AMD EPYC).", "r²SCAN relaxation of the glass in our DFT code, 6 runs (100 atoms): 175 to 558 s each on 16 vCPUs (AMD EPYC).", "levels of the glass in our DFT code, once with HSE06 and twice with dielectric-dependent PBE0, 6 runs (100 atoms): 219 to 493 s each on 16 vCPUs (AMD EPYC, Intel Xeon).", "melt and quench of the film with PET-MAD, 16 runs (122 atoms): 858 to 2,752 s each on 4 vCPUs (AMD EPYC, Intel Xeon).", "relaxation of the sheet on the film with PET-MAD and D3, 16 runs (158 atoms): 400 to 830 s each on 4 vCPUs (AMD EPYC).", "r²SCAN+rVV10 relaxation of the stack in our DFT code, 16 runs (158 atoms): 98 to 205 s each on 16 vCPUs (AMD EPYC, Intel Xeon)."]}